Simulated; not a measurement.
{"formula": "La2NpN4", "space_group": "Pbam", "property": "orbital make-up of the electronic states", "method": {"name": "r²SCAN, with Löwdin's projections of the states", "program": "our DFT code", "known_error": "In our tests on 61 crystals, our DFT code and VASP agreed within 0.05 eV on a centre and 1 point on a share nine times in ten, but another choice of orbitals often changes a share by 10 to 60% of itself, and typically moves a centre by 0.1 eV, or by 0.3 for an early metal's d and 0.7 for a metal's p."}, "notes": ["Our DFT code projects the states on free atoms' orbitals, made orthogonal by Löwdin's method, and our own script averages over energy, so counts and shares are approximate.", "A shell's centre is the mean energy of the middle 80% of its filled states, over all its element's atoms, and its marks are the means around their 10% and 90% points. Its count includes its share of the bonds, so a formally empty shell has one too.", "What a shell has below the lowest energy that is counted, as in the 2s bands of N, O and F, is left out, so its count can be short.", "Energies are from the valence-band top, and states are counted down to −12 eV. A shell may have gaps between its marks, so its centre is a mean and needn't be a level. Weight in a distant band can pull a mark far out, and the centre too.", "In reality the 5f states of Np are much changed by spin–orbit coupling and by correlation, which are left out, so their figures are only a rough guide.", "The shares of the highest filled and the lowest empty state are means over any states that are degenerate with them. Those within 0.3 eV can differ, since a flatter band nearby can outweigh that state.", "The rest of the states lies in shells that aren't named, such as most elements' outer s, or in no orbital, as between the atoms. Most metals' empty p shells aren't projected on, so their neighbours' counts and shares take in part of that weight.", "The d shells of La and Np are wide enough to take in part of the neighbours' states, so their weight in the filled states can be too high.", "The f shell of La is empty in the free atom, so its count is mixed in from other states, and its weight in the filled states depends much on the projection.", "The remaining notes are on the crystal's structure and ground state.", "A partly filled 5f shell has several states in r²SCAN, and a calculation can end in one that is up to 0.1 eV per atom above the lowest, with another gap and another ranking of the magnetic orders.", "The ground state's moments on neptunium are the spins alone, without the orbital moments that spin–orbit coupling brings. The real moments on neptunium, and their order, may be quite different, or they may vanish.", "r²SCAN puts the filled 5f levels of neptunium too high and the empty ones too low, so the real gap may be much wider than r²SCAN's.", "With spin–orbit coupling a gap in r²SCAN is usually too narrow, so it needn't be nearer the real one than the gap without.", "r²SCAN can choose the wrong magnetic order, or give one to a crystal that really has none."], "values": {"filled_shells": {"La 5d": {"electrons_per_atom": 1.4, "centre_eV": -2.37, "lower_mark_eV": -6.5, "upper_mark_eV": -1.0}, "La 4f": {"electrons_per_atom": 0.2, "centre_eV": -1.78, "lower_mark_eV": -4.4, "upper_mark_eV": -0.7}, "Np 6d": {"electrons_per_atom": 1.9, "centre_eV": -2.82, "lower_mark_eV": -4.2, "upper_mark_eV": -1.5}, "Np 5f": {"electrons_per_atom": 3.8, "centre_eV": -1.13, "lower_mark_eV": -2.6, "upper_mark_eV": -0.1}, "N 2p": {"electrons_per_atom": 3.8, "centre_eV": -2.04, "lower_mark_eV": -3.3, "upper_mark_eV": -0.8}}, "shares_within_0.3_eV_of_the_valence_band_top_percent": {"Np 5f": 91, "N 2p": 6, "La 5d": 2, "La 4f": 1, "the rest": 1}, "shares_within_0.3_eV_of_the_conduction_band_bottom_percent": {"Np 5f": 66, "La 5d": 20, "N 2p": 6, "Np 6d": 2, "La 4f": 2, "the rest": 4}, "shares_of_the_highest_filled_state_percent": {"Np 5f": 89, "N 2p": 8, "La 5d": 2, "La 4f": 1, "the rest": 1}, "shares_of_the_lowest_empty_state_percent": {"Np 5f": 74, "La 5d": 18, "N 2p": 3, "La 4f": 1, "the rest": 3}}, "structure": {"cell": {"a": 6.108, "b": 10.164, "c": 3.614}, "sites": [["La", "4g", 0.0653, 0.3229, 0], ["Np", "2b", 0, 0, 0.5], ["N", "4g", 0.2193, 0.0461, 0], ["N", "4h", 0.1335, 0.8181, 0.5]], "relaxed_in": "r²SCAN", "starting_structure": "a calculated one from the Alexandria database"}, "ground_state": {"method": "r²SCAN", "program": "our DFT code", "energy_above_hull_meV_per_atom": 0, "magnetic_order": "antiferromagnetic"}, "run_times": {"this_property": ["Our DFT code, r²SCAN single point with density of states (28 atoms, 48 k-points, 432-point k-mesh for the density of states, spin-polarised): 53 s on 16 vCPUs (AMD EPYC)."]}}